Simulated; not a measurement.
{"property": "capture of carriers at a defect's level", "host": "silicon", "formula": "Si", "space_group": "Fd-3m", "defect": "Cl on a site of Si", "symbol": "Cl_Si", "level": "(+2/+1)", "series": ["Capture at the levels of Cl_Si in silicon", "Capture at the (+2/+1) level of Cl_Si in silicon, alone and with a neighbouring defect", "Capture at the (+2/+1) level of defects on a site of Si in silicon", "Capture at the (+2/+1) level of Cl on a group-IV site, in several hosts"], "method": "Every value is calculated by DFT, and not measured, in our plane-wave PAW DFT code. Each is under its method's name: the screened hybrid HSE06; DD-r²SCAN, which is r²SCAN with a share of 1/ε∞ = 0.089 of unscreened exact exchange; the middle-range hybrid HISS; or plain r²SCAN, whose gap is too narrow. The cell has 216 sites, on r²SCAN's lattice, with a shifted 2×2×2 k-mesh and smooth cutoffs centred on 390 eV (HSE06 and HISS) and 360 eV (DD-r²SCAN and r²SCAN). Each charge's start came from a search of many sites, shapes and spins in r²SCAN and HSE06. HSE06 relaxed those starts. To find two states that a downhill path joins, one charge's structure is then given the other charge and relaxed. Each method relaxed both states at those spins, and followed each along the line through the minima, with closed shells kept unpolarised. Lower electronic states were searched for at both minima's structures, and not at the other points. The points take a looser SCF tolerance than the default, which moved a test's energy by under 0.2 meV. Where the carrier leaves its orbital on the defect, the difference of the two curves is extended as a straight line. Levels have Kumagai and Oba's correction (Phys. Rev. B 89, 195205), and count from that method's own band edges. Cross-sections follow Alkauskas, Yan and Van de Walle (Phys. Rev. B 90, 075202), on each method's anharmonic curves. All take HSE06's electron–phonon coupling with the bands within 26 meV of the edge, uncorrected for the cell's charge, and a point charge's Sommerfeld factor at HSE06's harmonic mean mass. That analysis is by our own code. There is no spin–orbit coupling, dispersion term, vibrational entropy or narrowing of the gap by vibrations.", "lab_check": {"result": "This kind missed most of the marks that were set before it was compared with measurements. Only its levels passed. The figures are HSE06's, mostly for Si, Ge and GaN, and no gate oxide or silicon nitride was checked.", "levels": "Passed in HSE06 and DD-r²SCAN, and missed in the other two. 55 of 57 were found, and missed by 0.13 eV on average (10% of the gap), and by up to 0.67. DD-r²SCAN's missed by 0.13, HISS's by 0.18 and r²SCAN's by 0.28. Differences within a host missed by 0.14 eV, which is 90% of their mean size, though those over 0.2 eV had the right sign in 93% of pairs. The only three in oxides (Ga₂O₃ and ZnO) were all about 0.4 eV too shallow (34 to 71% of their depth). HSE06's gaps of GaN and AlN are 8% too narrow, and the other hybrids' 5 to 16% too wide. Oxides' gaps may be further off.", "relaxation_energies": "Missed. 20 were too large by 0.17 eV on average (53% of the measured mean), as an offset and not a factor, and the other hybrids' were larger still. In GaN about 0.07 eV of that comes from how the measured ones are defined. Changes within a host were good to 28%, and those over 0.1 eV had the right sign in 96% of pairs. Ten phonon energies were 37% too low, largely as they leave out the ions beyond the cell.", "light": "Missed. All 16 energies were too low, by 0.45 eV on average (17%; DD-r²SCAN's missed by 12% and HISS's by 11%) and by up to 1.3 in ZnO, though changes over 0.2 eV within a host all had the right sign. Ten widths in GaN were within 11% on average, but their order was unreliable.", "cross_sections": "Missed badly. 30 of 44 got a value. The 16 that release under three times their relaxation energy were off by a median factor of 10, and by up to 10⁵. The other 14 were off by a median factor of about 6,000, and by up to 10¹⁰ or more, nearly all too low, as were all 7 at attractive centres.", "barriers": "Missed. The cross-sections' own had a value for only 11, which missed by 0.02 eV on average, or as much as their size. Of the 16 classical barriers on the curves, 8 were under 0.1 eV, and the rest were 0.12 to 2.3 eV. So a high barrier or a small cross-section here doesn't show that the real capture is slow."}, "known_error": "A random sample, of 69 levels of 25 defects, was repeated in HSE06 in a cell about twice as large, at one k-point. In gaps over 2 eV the levels moved by 0.3% of the gap on average, the relaxation energies by 1.5% of their mean and the barriers by 5% of theirs. In narrower gaps those were 1.3%, 7% and 27%, the last mostly in a few cases. Cross-sections typically moved under twofold, but at worst by over 10⁵ (in Ge). By the later, fuller set of those repeats, about one in nine distances between the minima, and one in seven Huang–Rhys factors, moved by 10% or more. Searching 26 crossings in all coordinates changed their barriers by about 20% of their mean, and lowered 5 by over 0.1 eV. In a small cell, VASP's HSE06 repeated 172 sums of the two relaxation energies to 0.3% of their mean in the wider gaps, and to 0.5% in the narrower. In one more it ended in another electronic state, and was 55% higher. A barrier that rests on an extended curve is rough. Searching 47 defects again, with three times the random moves, found a state that was over 0.1 eV lower at 5 of their 154 stable charges (3%), all in oxides.", "definitions": "Q is the mass-weighted distance along the straight line from the higher charge's minimum (x = 0) to the lower's (x = 1). A charge's relaxation energy is its energy at the other's structure above its own minimum. Its phonon energy is from the cell's curvature along Q about that minimum, and its Huang–Rhys factor counts the phonons in its relaxation. A barrier on the curves is the least classical energy at which the two states meet, with the carrier at its band's edge. Tunnelling or a crossing off the line can make a real activation energy far lower, and a repulsive centre's field adds to it. Marcus's is (released − λ)²/4λ, for the mean relaxation energy λ, where the two are within twofold. A capture is inverted if it releases more than the final charge's relaxation energy. Light's energies are vertical ones, between the level and that band's edge. They're given where they lie in the gap and both charges keep the carrier on the defect, and don't show that it glows. A width is at half height, for a Gaussian. It takes one vibration along the line for all those in the cell, and so is narrower than they would give wherever soft and stiff ones both take part. A cross-section is for direct capture by many phonons alone, into one final structure, and is the coefficient over √(3kT/m), with the density-of-states mass. It leaves out capture through excited or hydrogen-like states, other vibrations, Auger capture and light, so a real one can be far larger. The carrier is taken to be in its band, though many oxides trap holes by themselves. A host's atom between the sites, with an empty site beside it, has sometimes just swung aside by about 1 Å, with its bonds whole. A small v is a vacancy.", "notes_with_values_in_HSE06_unless_they_name_another_method": ["Some of these results are doubtful; see the notes after them."], "band_gap_eV": {"HSE06": 1.14, "DD-r²SCAN": 1.15, "HISS": 1.42, "r²SCAN": 0.77}, "level_above_valence_band_eV": {"HSE06": 0.17, "DD-r²SCAN": 0.09, "HISS": 0.27, "r²SCAN": -0.06}, "distance_between_the_minima_u½Å": {"HSE06": 1.53, "DD-r²SCAN": 1.45, "HISS": 2.48, "r²SCAN": 1.18}, "longest_move_of_an_atom_Å": {"HSE06": 0.2, "DD-r²SCAN": 0.19, "HISS": 0.36, "r²SCAN": 0.16}, "states": [{"charge": 2, "net_spin_μB": 1, "structure_in_HSE06": "One Cl lies 0.30 Å from a 4-fold site of Si, with 4 Si at 2.43 to 2.96 Å.", "relaxation_energy_eV": {"HSE06": 0.09, "DD-r²SCAN": 0.08, "r²SCAN": 0.06}, "phonon_energy_meV": {"HSE06": 18, "DD-r²SCAN": 18, "HISS": 15, "r²SCAN": 18}, "Huang_Rhys_factor": {"HSE06": 5.1, "DD-r²SCAN": 4.6, "HISS": 10.0, "r²SCAN": 3.0}}, {"charge": 1, "net_spin_μB": 0, "structure_in_HSE06": "One Cl lies 0.51 Å from a 4-fold site of Si, with 2 Si at 2.34 Å.", "relaxation_energy_eV": {"HSE06": 0.07, "DD-r²SCAN": 0.07, "HISS": 0.17, "r²SCAN": 0.04}, "phonon_energy_meV": {"HSE06": 17, "DD-r²SCAN": 18, "HISS": 17, "r²SCAN": 17}, "Huang_Rhys_factor": {"HSE06": 4.2, "DD-r²SCAN": 4.1, "HISS": 10.0, "r²SCAN": 2.6}}], "electron_capture": {"reaction": "Cl_Si(+2) + e⁻ → Cl_Si(+1)", "centre": "attractive", "energy_released_eV": {"HSE06": 0.97, "DD-r²SCAN": 1.06, "HISS": 1.15, "r²SCAN": 0.84}, "barrier_on_the_curves_eV": {"HSE06": "not found, as the level stops moving", "DD-r²SCAN": "not found, as the level stops moving", "HISS": "not found, as the level stops moving", "r²SCAN": "not found, as the level stops moving"}, "Marcus's_barrier_eV": {"HSE06": 2.43, "DD-r²SCAN": "over 2.5", "HISS": 1.5, "r²SCAN": "over 2.5"}, "emitted_light_eV": {"HSE06": 0.9, "DD-r²SCAN": 0.99, "HISS": 0.98}, "its_width_at_0_K_eV": {"HSE06": 0.07, "DD-r²SCAN": 0.08, "HISS": 0.09}, "absorbed_light_that_frees_the_carrier_eV": {"HSE06": 1.06, "DD-r²SCAN": 1.14, "HISS": 1.3}, "no_cross_section": "The curves give none."}, "hole_capture": {"reaction": "Cl_Si(+1) + h⁺ → Cl_Si(+2)", "centre": "repulsive", "energy_released_eV": {"HSE06": 0.17, "DD-r²SCAN": 0.09, "HISS": 0.27, "r²SCAN": -0.06}, "barrier_rests_on_an_extended_curve_in": "HISS", "barrier_on_the_curves_eV": {"HSE06": 0.02, "DD-r²SCAN": 0.0, "HISS": 0.02, "r²SCAN": 0.07}, "Marcus's_barrier_eV": {"HSE06": 0.02, "DD-r²SCAN": 0.0, "HISS": 0.02, "r²SCAN": 0.07}, "emitted_light_eV": {"HSE06": 0.08, "HISS": 0.12}, "absorbed_light_that_frees_the_carrier_eV": {"HSE06": 0.24, "DD-r²SCAN": 0.16, "HISS": 0.45}, "direct_multiphonon_cross_section_at_300_K_cm²": {"HSE06": 1.1e-16, "r²SCAN": 1.5e-16}, "in_HSE06": {"coupling_eV_per_u½Å": 0.029, "coupling_taken_at": "Cl_Si(+1)", "Sommerfeld_factor_at_300_K": 0.042, "coefficient_at_300_K_cm³_per_s": 1.8e-09, "cross_section_cm²": {"150 K": 3.8e-17, "450 K": 1.7e-16}, "its_activation_energy_near_300_K_eV": 0.03}}, "agreement_between_methods": {"the_level_lies": {"in the gap's lower half": "HSE06, DD-r²SCAN and HISS", "outside the gap": "r²SCAN"}, "the_electron's_capture_is": {"inverted": "HSE06, DD-r²SCAN, HISS and r²SCAN"}, "the_hole's_capture_is": {"inverted": "HSE06, DD-r²SCAN and HISS", "not inverted": "r²SCAN"}, "range_of_λ_among_the_hybrids_as_percent_of_its_mean": 79}, "atoms_in_HSE06": {"bonds_and_near_distances_that_change_most_Å_from_+2_to_+1": ["Si2–Cl1 2.433 → 2.344", "Si1–Cl1 2.428 → 2.343", "Si9–Si5 2.368 → 2.350", "Si10–Si6 2.368 → 2.350", "Si12–Si8 2.368 → 2.350", "Si11–Si7 2.368 → 2.350"], "columns": "atom | place at x = 0, in Å from the defect's middle | move to x = 1, in Å | moments at x = 0 and 1, in μB", "nearest_atoms": ["Cl1 | 0.00 0.00 0.00 | 0.00 0.00 0.20 | 0.06 0.00", "Si1 | -1.48 1.48 1.23 | 0.01 -0.01 0.04 | 0.05 0.00", "Si2 | 1.48 -1.48 1.23 | -0.01 0.01 0.04 | 0.05 0.00", "Si3 | -1.60 -1.60 -1.91 | 0.05 0.05 0.01 | 0.20 -0.41", "Si4 | 1.60 1.60 -1.91 | -0.05 -0.05 0.01 | 0.20 0.41", "Si5 | -2.76 0.04 -3.07 | 0.00 -0.02 -0.01 | 0.02 -0.04", "Si6 | 0.04 -2.76 -3.07 | -0.02 0.00 -0.01 | 0.02 -0.04", "Si7 | -0.03 2.76 -3.07 | 0.02 0.00 -0.01 | 0.02 0.04", "Si8 | 2.76 -0.04 -3.07 | 0.00 0.02 -0.01 | 0.02 0.04", "Si9 | -4.10 -1.38 -4.41 | 0.00 0.01 -0.01 | 0.01 -0.03", "Si10 | -1.37 -4.10 -4.41 | 0.01 0.00 -0.01 | 0.01 -0.03", "Si11 | 1.38 4.10 -4.41 | -0.01 0.00 -0.01 | 0.01 0.03", "Si12 | 4.11 1.38 -4.41 | 0.00 -0.01 -0.01 | 0.01 0.03"]}, "curves_in_HSE06": {"columns": "x | Q in u½Å | the cell's energy in eV above its own minimum, of Cl_Si(+2) | of Cl_Si(+1). Brackets mark a point that the curve leaves out, as one charge's electrons are changing their state there or before it, and a dash one that wasn't obtained.", "points": ["-5.27 | -8.08 | 2.589 | –", "-3.89 | -5.97 | 1.403 | (1.554)", "-2.58 | -3.96 | 0.608 | (0.782)", "-1.25 | -1.92 | 0.140 | (0.310)", "0.00 | 0.00 | 0.000 | 0.073", "0.25 | 0.38 | 0.006 | 0.042", "0.50 | 0.77 | 0.022 | 0.020", "0.75 | 1.15 | 0.050 | 0.005", "1.00 | 1.53 | 0.090 | 0.000", "2.33 | 3.57 | 0.500 | 0.163", "3.51 | 5.38 | 1.164 | 0.611", "4.77 | 7.31 | (1.984) | 1.379", "6.22 | 9.54 | – | 2.547"]}, "host_crystal": {"primitive_cell_Å": ["0.0000 2.7221 -2.7221", "-2.7221 -2.7221 0.0000", "0.0000 2.7221 2.7221"], "supercell_matrix": [[-3, -6, -3], [-3, 0, 3], [-3, 0, -3]], "nearest_image_Å": 16.3, "means_over_directions_in_HSE06": {"optical_permittivity": 11.22, "static_permittivity": 11.2}, "masses_of_one_band_and_valley_in_HSE06": {"electron": {"density_of_states": 0.32, "harmonic_mean": 0.26}, "hole": {"density_of_states": 0.57, "harmonic_mean": 0.22}}}, "notes_on_the_results": {"notes_with_values_in_HSE06_unless_they_name_another_method": ["In the search for starts Cl_Si(+1) had another spin within 0.1 eV, so its spin is undecided.", "Cl_Si(+1) has opposed moments, and may be a broken-symmetry stand-in for its true spin state.", "In HSE06, DD-r²SCAN, HISS and r²SCAN the level stops moving along the line before it reaches the conduction band. An excited state, which an extended curve may follow, or other motions could still take it there, so this doesn't show that electrons are captured slowly.", "In HISS an atom ended over 0.25 Å from its start, so the values are for another structure than HSE06's.", "In HISS the carrier moves to other atoms on the way to the conduction band, and the curves follow it. Its first orbital might still reach the band.", "In HISS Cl_Si(+2) changes its electronic state on the way to the valence band, probably as its remaining electron hops to the carrier's atom. Its curve is extended from before that change.", "In r²SCAN the level lies outside the gap, so one of the two charges would give up its carrier to a band."]}, "run_times": ["HSE06 relaxation and search for lower electronic states in our DFT code, 3 runs (216 atoms): 47 to 49 s each on one H200.", "HSE06 in our DFT code: both charges' relaxations, the points of both curves, and the searches for lower electronic states (216 atoms): 478 s on one H200.", "HSE06 relaxation of the perfect supercell, and band edges in the primitive cell, in our DFT code (216 atoms): 16 s on one H200.", "HSE06 electron–phonon couplings with the band edges in our DFT code (216 atoms): 406 s on one H200.", "DD-r²SCAN in our DFT code: both charges' relaxations, the points of both curves, and the searches for lower electronic states (216 atoms): 594 s on one H200.", "DD-r²SCAN relaxation of the perfect supercell, and band edges in the primitive cell, in our DFT code (216 atoms): 19 s on one H200.", "HISS in our DFT code: both charges' relaxations, the points of both curves, and the searches for lower electronic states (216 atoms): 491 s on one H200.", "HISS relaxation of the perfect supercell, and band edges in the primitive cell, in our DFT code (216 atoms): 29 s on one H200.", "r²SCAN in our DFT code: both charges' relaxations, the points of both curves, and the searches for lower electronic states (216 atoms): 4,248 s on 32 vCPUs (AMD EPYC).", "r²SCAN relaxation of the perfect supercell, and band edges in the primitive cell, in our DFT code (216 atoms): 34 s on 32 vCPUs (AMD EPYC)."]}